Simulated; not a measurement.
{"formula": "HfFe2", "space_group": "P6_3/mmc", "property": "orbital make-up of the electronic states", "method": {"name": "r²SCAN, with Löwdin's projections of the states", "program": "our DFT code", "known_error": "In our tests on 61 crystals, our DFT code and VASP agreed within 0.05 eV on a centre and 1 point on a share nine times in ten, but another choice of orbitals often changes a share by 10 to 60% of itself, and typically moves a centre by 0.1 eV, or by 0.3 for an early metal's d and 0.7 for a metal's p."}, "notes": ["Our DFT code projects the states on free atoms' orbitals, made orthogonal by Löwdin's method, and our own script averages over energy, so counts and shares are approximate.", "A shell's centre is the mean energy of the middle 80% of its filled states, over all its element's atoms, and its marks are the means around their 10% and 90% points. Its count includes its share of the bonds, so a formally empty shell has one too.", "Energies are from the Fermi level, and states are counted down to −12 eV, or −17 for Hf 5d. A shell may have gaps between its marks, so its centre is a mean and needn't be a level. Weight in a distant band can pull a mark far out, and the centre too.", "Densities of states are of both spins, and are converged to about 5%, except beside narrow peaks and in dips. Those at the Fermi level are averaged over about 0.1 eV, so beside a steep edge they take in its tail.", "The rest of the states lies in shells that aren't named, such as most elements' outer s, or in no orbital, as between the atoms. Most metals' empty p shells aren't projected on, so their neighbours' counts and shares take in part of that weight.", "These states are calculated without spin–orbit coupling, which would split Hf 5d.", "The remaining notes are on the crystal's structure and ground state.", "r²SCAN puts the magnetic metals Cr, Fe and Co too low in energy beside many of their compounds, so one that has been made can seem unstable, most of all where that element is among its competing phases.", "r²SCAN can give a metal moments that are too large, or that the real one lacks, and can choose the wrong order."], "structure": {"cell": {"a": 4.983, "c": 8.105}, "sites": [["Hf", "4f", "1/3", "2/3", 0.0614], ["Fe", "2a", 0, 0, 0], ["Fe", "6h", 0.8323, 0.6646, 0.25]], "relaxed_in": "r²SCAN", "starting_structure": "a calculated one from the Materials Project"}, "values": {"filled_shells": {"Hf 5d": {"electrons_per_atom": 3.2, "centre_eV": -2.41, "lower_mark_eV": -4.6, "upper_mark_eV": -0.8}, "Fe 3d": {"electrons_per_atom": 6.7, "centre_eV": -2.53, "lower_mark_eV": -4.3, "upper_mark_eV": -1.0}}, "states_at_the_fermi_level_per_eV_per_atom": 0.52, "mean_states_per_eV_per_atom_in_ranges_from_the_fermi_level": {"−1.5 to 0 eV": 1.18, "−0.3 to 0 eV": 0.41, "0 to 0.3 eV": 0.54, "0 to 1.5 eV": 0.94}, "shares_at_the_fermi_level_percent": {"Fe 3d": 51, "Hf 5d": 30, "the rest": 19}, "states_at_the_fermi_level_per_eV_per_atom_of_its_element": {"Hf 5d": 0.47, "Fe 3d": 0.4}}, "ground_state": {"method": "r²SCAN", "program": "our DFT code", "energy_above_hull_meV_per_atom": 12, "magnetic_order": "ferrimagnetic"}, "notes_on_the_results": {"notes": ["Within 1.5 eV of the Fermi level the density of states, per eV and atom and averaged over about 0.1 eV, is highest (2.32) at −1.15 eV. It stays above half of that from −1.93 to −0.88 eV, which reaches beyond those 1.5 eV. Within 1.5 eV of the Fermi level it is lowest (0.30) at −0.35 eV.", "The remaining notes are on the crystal's structure and ground state.", "The crystal lies 12 meV per atom above another structure of this formula, one from the Materials Project in space group Fd-3m."]}, "run_times": {"this_property": ["Our DFT code, r²SCAN single point with density of states (12 atoms, 320 k-points, 1,800-point k-mesh for the density of states, spin-polarised): 48 s on 16 vCPUs (AMD EPYC)."]}}